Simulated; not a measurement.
{"formula": "BaCa2LaNi", "space_group": "P4/mmm", "property": "electric field gradients and quadrupole couplings", "method": {"name": "r²SCAN", "program": "our DFT code", "known_error": "In our tests on 74 crystals, 83 quadrupole couplings of various elements lay typically 10% from the measured ones, and within 25% four times in five, though small ones can be far off."}, "notes": ["The gradients are for atoms at rest. Vzz is the tensor's principal value of largest size. A coupling is the size of eQVzz/h, for the isotope's tabulated quadrupole moment Q (Stone, IAEA, INDC(NDS)-0833, 2021).", "The gradient at Ni is less sure than the known error says. In our repeats of gradients over 0.3 × 10²¹ V/m² that passed our other checks, our DFT code's and VASP's sizes differed by over a quarter at 17 of 48 sites of Ni and 12 of 44 of Ir, against 4% of all others."], "caution": "Some of these results are doubtful; see the notes after them.", "structure": {"cell": {"a": 5.908, "c": 5.34}, "sites": [["Ba", "1a", 0, 0, 0], ["Ca", "2e", 0, 0.5, 0.5], ["La", "1c", 0.5, 0.5, 0], ["Ni", "1d", 0.5, 0.5, 0.5]], "relaxed_in": "r²SCAN", "starting_structure": "a calculated one from the Alexandria database"}, "values": {"sites": {"Ba": {"Vzz_1e21_V_per_m2": 1.71, "asymmetry": 0.0, "isotope": "137Ba", "quadrupole_coupling_size_MHz": 9.75, "highest_NQR_line_MHz": 4.87}, "Ca": {"Vzz_1e21_V_per_m2": -4.69, "asymmetry": 0.16, "isotope": "43Ca", "quadrupole_coupling_size_MHz": 4.62, "highest_NQR_line_MHz": 0.988}, "La": {"Vzz_1e21_V_per_m2": -2.45, "asymmetry": 0.0, "Vzz_axis": "along c (towards a neighbouring Ni)", "isotope": "139La", "quadrupole_coupling_size_MHz": 12.2, "highest_NQR_line_MHz": 2.61}, "Ni": {"Vzz_1e21_V_per_m2": 11.0, "asymmetry": 0.0, "isotope": "61Ni", "quadrupole_coupling_size_MHz": 43.1, "highest_NQR_line_MHz": 21.6}}}, "ground_state": {"method": "r²SCAN", "program": "our DFT code", "energy_above_hull_meV_per_atom": 51, "magnetic_order": "none"}, "notes_on_the_results": {"notes": ["At Ba, Ca and Ni, a coarser mesh of k-points may change the gradient by up to a quarter, or by 0.04 × 10²¹ V/m² where it is small."]}, "run_times": {"this_property": ["Our DFT code, r²SCAN single point with electric field gradients, 2 runs (5 atoms): 37 s (972 k-points) and 55 s (2,178 k-points) on 4 vCPUs (Intel Xeon)."]}}